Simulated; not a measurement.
{"formula": "MoCo3", "space_group": "P6_3/mmc", "property": "lattice thermal conductivity", "of": {"temperature_K": 300}, "method": {"name": "the phonons' Boltzmann equation with three-phonon, four-phonon and isotope scattering but none by electrons or spins, and wave-like tunnelling between branches, on forces from r²SCAN", "program": "The DFT code, phono3py 4.13 and FourPhonon 1.3, with our own scripts for the force constants", "known_error": "In our test on six metals, against the lattice's part in published calculations that have the electrons' scattering, three came within 15% and three were about 2 to 4 times too high, and four carbides and nitrides that we checked for their high values were 4 to 9 times too high."}, "notes": ["The conductivity is a mean over directions, for the perfect lattice as it is at 0 K, whether or not that survives to this temperature.", "The force constants were fitted to the forces in 40 randomly displaced supercells, without the long-range forces of Born charges, which need a gap.", "In r²SCAN the crystal has no gap, or one of under 0.1 eV. Heat that electrons carry, which is most of a good metal's, is left out, and so is their scattering of phonons. In our test, InAs, InSb and black phosphorus, whose calculated gaps are under 0.1 eV, came within 13% of their measured conductivities. Cu, TiC and θ-TaN came within 15% of the lattice's part in published calculations that have that scattering, but W was 4 times as high. Al was about 2 to 3.5 times as high as published even without it.", "The strongest bonds set the cubic forces' share, which says little of a loosely held atom.", "The carriers' medians are weighted by the heat that each mode carries, and that of the free path needn't be the product of the other two. These medians follow whichever modes still carry the heat, so more scattering can raise them.", "Branches are counted from the lowest at each wavevector.", "The phonons' mesh has 1,573 wavevectors, and a listed mode's share of the heat is that of all its equivalent wavevectors together. The modes nearest Γ also stand for the longer waves that the mesh misses, so their shares, and those of the lowest frequencies, depend on the mesh.", "Tunnelling between branches is in the conductivity, and is left out of the shares of the heat and of the medians. Tunnelling isn't calculated again for any figure in grains, with one isotope or without four-phonon scattering.", "The grains' walls are taken to scatter every phonon.", "The heat capacity and the diffusivity too are the vibrations' alone.", "The supercells' electrons are smeared by 0.2 eV, which weakens any anomaly that comes from the Fermi surface.", "Wavevectors q are in the reciprocal axes of the conventional cell.", "The remaining notes are on the crystal's structure and ground state.", "r²SCAN puts the magnetic metals Cr, Fe and Co too low in energy beside many of their compounds, so one that has been made can seem unstable, most of all where that element is among its competing phases.", "A non-collinear magnetic order, of which none was calculated, may be lower.", "r²SCAN can give a metal moments that are too large, or that the real one lacks, and can choose the wrong order."], "caution": "The crystal's structure or ground state is in some doubt; see the notes after the results.", "values": {"conductivity_W_per_m_K": 27, "conductivity_by_axis_W_per_m_K": {"a": 23, "b": 23, "c": 34}, "isotopically_pure_conductivity_W_per_m_K": 30, "conductivity_in_100_nm_grains_W_per_m_K": 19, "lattice_thermal_diffusivity_mm2_per_s": 8.2, "isochoric_heat_capacity_MJ_per_m3_K": 3.29, "heat_carriers": {"median_free_path_nm": 25, "median_speed_km_per_s": 2.3, "median_lifetime_ps": 12, "percent_of_heat_capacity_that_carries_half_the_heat": 9.6}, "frequency_below_which_heat_is_carried_cm-1": {"50%": 155, "90%": 226}, "percent_of_heat_by_frequency_cm-1": {"0 to 25": 3, "25 to 50": 8, "50 to 75": 7, "75 to 100": 8, "100 to 125": 11, "125 to 150": 11, "150 to 175": 12, "175 to 200": 16, "200 to 225": 14, "225 to 250": 8, "over 250": 3}, "percent_of_heat_by_branch": {"1": 15, "2": 15, "3": 17, "4": 3, "5": 5, "6": 6, "7 to 24": 40}, "modes_that_carry_the_most_heat": [{"branch": 3, "at": "q = (1/11, 0, 1/13)", "equivalent_wavevectors": 12, "frequency_cm-1": 56, "speed_km_per_s": 6.0, "lifetime_ps": 34, "percent_of_heat": 2.4}, {"branch": 3, "at": "q = (1/11, 0, 0)", "equivalent_wavevectors": 6, "frequency_cm-1": 43, "speed_km_per_s": 6.1, "lifetime_ps": 46, "percent_of_heat": 2.0}, {"branch": 2, "at": "q = (1/11, 0, 1/13)", "equivalent_wavevectors": 12, "frequency_cm-1": 34, "speed_km_per_s": 3.7, "lifetime_ps": 45, "percent_of_heat": 1.2}, {"branch": 3, "at": "q = (0, 0, 1/13)", "equivalent_wavevectors": 2, "frequency_cm-1": 41, "speed_km_per_s": 6.6, "lifetime_ps": 73, "percent_of_heat": 1.2}, {"branch": 1, "at": "q = (1/11, 0, 0)", "equivalent_wavevectors": 6, "frequency_cm-1": 22, "speed_km_per_s": 3.2, "lifetime_ps": 89, "percent_of_heat": 1.1}, {"branch": 1, "at": "q = (1/11, 0, 1/13)", "equivalent_wavevectors": 12, "frequency_cm-1": 30, "speed_km_per_s": 3.2, "lifetime_ps": 47, "percent_of_heat": 1.0}, {"branch": 2, "at": "q = (1/11, 0, 0)", "equivalent_wavevectors": 6, "frequency_cm-1": 23, "speed_km_per_s": 3.4, "lifetime_ps": 74, "percent_of_heat": 1.0}, {"branch": 3, "at": "q = (1/11, 1/11, 1/13)", "equivalent_wavevectors": 12, "frequency_cm-1": 81, "speed_km_per_s": 5.8, "lifetime_ps": 15, "percent_of_heat": 0.8}], "heat_capacity_weighted_anharmonic_linewidth_percent_of_frequency": 0.31, "cubic_forces_at_classical_thermal_displacements_percent_of_harmonic": 13, "four_phonon_percent_of_heat_carrying_phonons_scattering": 9, "tunnelling_percent_of_conductivity": 1}, "structure": {"cell": {"a": 5.076, "c": 4.132}, "sites": [["Mo", "2c", "1/3", "2/3", 0.25], ["Co", "6h", 0.8374, 0.6748, 0.25]], "relaxed_in": "r²SCAN", "starting_structure": "a measured one from the Crystallography Open Database"}, "ground_state": {"method": "r²SCAN", "program": "dft", "energy_above_hull_meV_per_atom": 102, "magnetic_order": "antiferromagnetic"}, "notes_on_the_results": {"notes": ["The forces are those of its antiferromagnetic order at 0 K. Its spins then have less symmetry than the crystal, so the fit averages the force constants over their domains, and misses the harmonic forces by 4.5%. Heat that the spins carry is left out, and so is their scattering of phonons.", "The conductivity would be 11% higher without four-phonon scattering, and 4% lower in the relaxation-time approximation.", "Our own correction for the longest sound waves, which phono3py's mesh samples poorly, gives 5% of the conductivity.", "A separate calculation of its harmonic spectrum, by frozen waves, found no imaginary mode at its own wavevectors.", "The remaining notes are on the crystal's structure and ground state.", "In its magnetic order, a distortion strains the crystal by up to 0.9% and shifts atoms by up to 0.01 Å, which is averaged out in the structure that is given."]}, "run_times": {"this_property": ["Drawing of randomly displaced supercells: 1 s on 4 vCPUs (AMD EPYC).", "r²SCAN single point, 42 runs (spin-polarised): from 6.0 min (48 atoms, 36 k-points) to 2.2 h (80 atoms, 36 k-points) on 16 vCPUs, summing to 16 h.", "r²SCAN single point, 2 runs (80 atoms, 4×4×4 k-mesh, spin-polarised): 26 to 33 min each on 32 vCPUs (AMD EPYC).", "phono3py and FourPhonon, phonon Boltzmann transport with three-phonon scattering and randomly sampled four-phonon processes, after a fit of force constants to given forces (8 atoms, 1,573 three-phonon q-points): 3.2 min on 16 vCPUs (AMD EPYC).", "Together these used 294 vCPU-hours."]}}